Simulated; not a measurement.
{"series": "Ions by the loss of Br from CoBrₙ, in the gas", "what_changes": "the number of Br ligands, n", "about": "These values are gathered from the members' own records, and the series may have further members that aren't given here. A pair of members is compared in the methods that have both. The methods disagree on it if two put it in opposite orders, each by more than any stated margin, and it's otherwise too close to tell if one is within that margin. Signs are counted likewise. A percentage is null where the mean size is within the margin. Agreement between methods doesn't show that they're right.", "quantities": [{"quantity": "the threshold at 0 K of dissociative attachment, with the electron on what is lost, in eV", "methods_and_checks": ["A threshold is the least energy that an electron has to bring for the parts at rest, with no barrier or resonance calculated, and a negative one means that the step gives out energy. Single points in PySCF, in a triple-zeta basis with diffuse functions (quadruple zeta for CCSD(T)), on ωB97X-D3(BJ) structures, with a shared spin–orbit shift and, unless the value is vertical, zero-point energy. A member may never have been made. Each ion has the lowest form that any start reached. Other isomers weren't searched for, and may lie lower. Thresholds of attachment aren't checked against measurements."], "members": [{"member": "e⁻ + CoBr → Co + Br⁻", "note": "The double hybrid lies 0.68 eV outside the other functionals' range for this value. Either side may be wrong, as where one determinant describes a species badly. In the reference determinant of B2GP-PLYP-D3(BJ), CoBr is a mixture of spins (⟨S²⟩ is 2.90, against 2.00 for a pure triplet), which makes B2GP-PLYP-D3(BJ) less sure. Its own record has more doubts.", "ωB97M-V": 0.34, "PBE0-D3(BJ)": 0.13, "r²SCAN-D4": 0.14, "B2GP-PLYP-D3(BJ)": -0.56, "CCSD(T)": 0.24}, {"member": "e⁻ + CoBr2 → CoBr + Br⁻", "note": "In the reference determinant of B2GP-PLYP-D3(BJ), CoBr is a mixture of spins (⟨S²⟩ is 2.90, against 2.00 for a pure triplet), which makes B2GP-PLYP-D3(BJ) less sure. In B2GP-PLYP-D3(BJ), CoBr slid away from the electronic state that it started in.", "ωB97M-V": 0.21, "PBE0-D3(BJ)": 0.38, "r²SCAN-D4": 0.42, "B2GP-PLYP-D3(BJ)": 0.81, "CCSD(T)": 0.44}, {"member": "e⁻ + CoBr3 → CoBr2 + Br⁻", "ωB97M-V": -2.21, "PBE0-D3(BJ)": -1.78, "r²SCAN-D4": -1.23, "B2GP-PLYP-D3(BJ)": -1.93, "CCSD(T)": -1.91}], "agreement": {"margin": 0.05, "all methods": {"on_each_member's_sign": {"agree": 2, "disagree": 1}, "on_each_pair's_order": {"agree": 2, "disagree": 1}}, "PBE0-D3(BJ) against ωB97M-V": {"on_each_member's_sign": {"agree": 3, "disagree": 0}, "on_each_pair's_order": {"agree": 2, "disagree": 1}, "mean_difference": 0.13, "mean_absolute_difference_as_percent_of_the_mean_size": 29.3, "mean_absolute_difference_in_changes_between_members_as_percent_of_their_mean_size": 25.1}, "r²SCAN-D4 against ωB97M-V": {"on_each_member's_sign": {"agree": 3, "disagree": 0}, "on_each_pair's_order": {"agree": 2, "disagree": 1}, "mean_difference": 0.33, "mean_absolute_difference_as_percent_of_the_mean_size": 50.4, "mean_absolute_difference_in_changes_between_members_as_percent_of_their_mean_size": 46.3}, "B2GP-PLYP-D3(BJ) against ωB97M-V": {"on_each_member's_sign": {"agree": 2, "disagree": 1}, "on_each_pair's_order": {"agree": 2, "disagree": 1}, "mean_difference": -0.00667, "mean_absolute_difference_as_percent_of_the_mean_size": 64.5, "mean_absolute_difference_in_changes_between_members_as_percent_of_their_mean_size": 58.8}, "CCSD(T) against ωB97M-V": {"on_each_member's_sign": {"agree": 3, "disagree": 0}, "on_each_pair's_order": {"agree": 2, "disagree": 1}, "mean_difference": 0.143, "mean_absolute_difference_as_percent_of_the_mean_size": 22.8, "mean_absolute_difference_in_changes_between_members_as_percent_of_their_mean_size": 15.7}}}, {"quantity": "the threshold at 0 K of dissociative ionisation, in eV", "methods_and_checks": ["A threshold is the least energy that an electron has to bring for the parts at rest, with no barrier or resonance calculated, and a negative one means that the step gives out energy. Single points in PySCF, in a triple-zeta basis with diffuse functions (quadruple zeta for CCSD(T)), on ωB97X-D3(BJ) structures, with a shared spin–orbit shift and, unless the value is vertical, zero-point energy. A member may never have been made. Each ion has the lowest form that any start reached. Other isomers weren't searched for, and may lie lower. The check that follows covers only the members that are marked as within it. On 16 measured thresholds of dissociative ionisation (of halomethanes, three hydrides and three carbonyls), ωB97M-V is off by a mean of 0.25 eV (2.1%), which passes the limit of 3% that was set beforehand, as do its trends."], "members": [{"member": "e⁻ + CoBr → Co⁺ + Br + 2 e⁻", "note": "The double hybrid lies 0.73 eV outside the other functionals' range for this value. Either side may be wrong, as where one determinant describes a species badly. The spin–orbit shift, which is only rough for a transition metal's ions, is 0.11 eV for this value. Its own record has more doubts.", "ωB97M-V": 10.82, "PBE0-D3(BJ)": 11.01, "r²SCAN-D4": 11.44, "B2GP-PLYP-D3(BJ)": 10.1, "CCSD(T)": 10.9}, {"member": "e⁻ + CoBr2 → CoBr⁺ + Br + 2 e⁻", "note": "In r²SCAN-D4, CoBr⁺ slid away from the electronic state that it started in.", "ωB97M-V": 12.09, "PBE0-D3(BJ)": 12.1, "r²SCAN-D4": 12.23, "B2GP-PLYP-D3(BJ)": 12.13, "CCSD(T)": 12.23}, {"member": "e⁻ + CoBr3 → CoBr2⁺ + Br + 2 e⁻", "note": "The triplet of CoBr2⁺ lies too close to its quintet to be sure of its spin.", "ωB97M-V": 11.48, "PBE0-D3(BJ)": 11.44, "r²SCAN-D4": 11.63, "B2GP-PLYP-D3(BJ)": 11.35, "CCSD(T)": 11.53}], "agreement": {"margin": 0.05, "all methods": {"on_each_member's_sign": {"agree": 3, "disagree": 0}, "on_each_pair's_order": {"agree": 3, "disagree": 0}}, "PBE0-D3(BJ) against ωB97M-V": {"on_each_member's_sign": {"agree": 3, "disagree": 0}, "on_each_pair's_order": {"agree": 3, "disagree": 0}, "mean_difference": 0.0533, "mean_absolute_difference_as_percent_of_the_mean_size": 0.7, "mean_absolute_difference_in_changes_between_members_as_percent_of_their_mean_size": 18.1}, "r²SCAN-D4 against ωB97M-V": {"on_each_member's_sign": {"agree": 3, "disagree": 0}, "on_each_pair's_order": {"agree": 3, "disagree": 0}, "mean_difference": 0.303, "mean_absolute_difference_as_percent_of_the_mean_size": 2.6, "mean_absolute_difference_in_changes_between_members_as_percent_of_their_mean_size": 37.8}, "B2GP-PLYP-D3(BJ) against ωB97M-V": {"on_each_member's_sign": {"agree": 3, "disagree": 0}, "on_each_pair's_order": {"agree": 3, "disagree": 0}, "mean_difference": -0.27, "mean_absolute_difference_as_percent_of_the_mean_size": 2.6, "mean_absolute_difference_in_changes_between_members_as_percent_of_their_mean_size": 59.8}, "CCSD(T) against ωB97M-V": {"on_each_member's_sign": {"agree": 3, "disagree": 0}, "on_each_pair's_order": {"agree": 3, "disagree": 0}, "mean_difference": 0.09, "mean_absolute_difference_as_percent_of_the_mean_size": 0.8, "mean_absolute_difference_in_changes_between_members_as_percent_of_their_mean_size": 7.1}}}, {"quantity": "the threshold at 0 K of dissociative attachment, with the electron on what remains, in eV", "methods_and_checks": ["A threshold is the least energy that an electron has to bring for the parts at rest, with no barrier or resonance calculated, and a negative one means that the step gives out energy. Single points in PySCF, in a triple-zeta basis with diffuse functions (quadruple zeta for CCSD(T)), on ωB97X-D3(BJ) structures, with a shared spin–orbit shift and, unless the value is vertical, zero-point energy. A member may never have been made. Each ion has the lowest form that any start reached. Other isomers weren't searched for, and may lie lower. Thresholds of attachment aren't checked against measurements."], "members": [{"member": "e⁻ + CoBr → Co⁻ + Br", "note": "The double hybrid lies 0.71 eV outside the other functionals' range for this value. Either side may be wrong, as where one determinant describes a species badly. In the reference determinant of B2GP-PLYP-D3(BJ), CoBr is a mixture of spins (⟨S²⟩ is 2.90, against 2.00 for a pure triplet), which makes B2GP-PLYP-D3(BJ) less sure. Its own record has more doubts.", "ωB97M-V": 2.57, "PBE0-D3(BJ)": 2.52, "r²SCAN-D4": 2.55, "B2GP-PLYP-D3(BJ)": 1.81, "CCSD(T)": 2.44}, {"member": "e⁻ + CoBr2 → CoBr⁻ + Br", "note": "The methods disagree on the spin of CoBr⁻: the doublet is lower in B2GP-PLYP-D3(BJ), by up to 0.02 eV. The relaxed CoBr⁻ is taken as the quartet in every method.", "ωB97M-V": 2.07, "PBE0-D3(BJ)": 2.17, "r²SCAN-D4": 2.16, "B2GP-PLYP-D3(BJ)": 2.28, "CCSD(T)": 2.19}, {"member": "e⁻ + CoBr3 → CoBr2⁻ + Br", "note": "ωB97M-V is 0.38 eV from CCSD(T) for this value, so the main value is unsure.", "ωB97M-V": -1.65, "PBE0-D3(BJ)": -1.06, "r²SCAN-D4": -0.51, "B2GP-PLYP-D3(BJ)": -1.6, "CCSD(T)": -1.27}], "agreement": {"margin": 0.05, "all methods": {"on_each_member's_sign": {"agree": 3, "disagree": 0}, "on_each_pair's_order": {"agree": 2, "disagree": 1}}, "PBE0-D3(BJ) against ωB97M-V": {"on_each_member's_sign": {"agree": 3, "disagree": 0}, "on_each_pair's_order": {"agree": 3, "disagree": 0}, "mean_difference": 0.213, "mean_absolute_difference_as_percent_of_the_mean_size": 11.8, "mean_absolute_difference_in_changes_between_members_as_percent_of_their_mean_size": 15.2}, "r²SCAN-D4 against ωB97M-V": {"on_each_member's_sign": {"agree": 3, "disagree": 0}, "on_each_pair's_order": {"agree": 3, "disagree": 0}, "mean_difference": 0.403, "mean_absolute_difference_as_percent_of_the_mean_size": 19.9, "mean_absolute_difference_in_changes_between_members_as_percent_of_their_mean_size": 27.5}, "B2GP-PLYP-D3(BJ) against ωB97M-V": {"on_each_member's_sign": {"agree": 3, "disagree": 0}, "on_each_pair's_order": {"agree": 2, "disagree": 1}, "mean_difference": -0.167, "mean_absolute_difference_as_percent_of_the_mean_size": 16.2, "mean_absolute_difference_in_changes_between_members_as_percent_of_their_mean_size": 23.0}, "CCSD(T) against ωB97M-V": {"on_each_member's_sign": {"agree": 3, "disagree": 0}, "on_each_pair's_order": {"agree": 3, "disagree": 0}, "mean_difference": 0.123, "mean_absolute_difference_as_percent_of_the_mean_size": 10.0, "mean_absolute_difference_in_changes_between_members_as_percent_of_their_mean_size": 12.1}}}]}